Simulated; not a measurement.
{"material": "P4₂/ncm AuBr(001) on P-3m1 La₂O₂Se(01-11)", "family": "junctions of semiconductors and insulators", "design": {"substrate": "La2O2Se", "film": "AuBr", "fit": 1}, "method": "One abrupt interface between two stoichiometric slabs in vacuum, at 0 K, with the film strained to the substrate. Indices are on the axes of each space group's standard setting. Each crystal was relaxed beforehand in r²SCAN+rVV10 in VASP. The learned potential PET-MAD ranked its faces and endings, and with D3 chose the arrangement, and but for magnetic metals and some other magnets set the film's thinning and inner displacements and each slab's far face, which DFT holds as they are. r²SCAN+rVV10 in our DFT code (PAW, 480 eV, dipole correction) relaxed up to 6 Å on each side of the interface, and the same atoms of each slab alone, for up to three pairs of endings. The values are those of the pair with the highest work of separation less the cost of its two cuts, which is the potential's less what the bare slabs gain in DFT. Band edges are those of the unstrained bulk crystals in HSE06, plus any spin–orbit shift from r²SCAN in VASP, lined up by the atoms' potentials in each slab's middle, and followed to the interface along any field there.", "check_against_measurements": {"summary": "The valence offsets were compared with published measurements on 103 pairs, whatever face was measured, and the conduction offsets on 40, many of them derived from measured gaps. They were 0.91 and 0.93 eV off (root mean square). Half of the valence offsets were within 0.38 eV, but 19 missed by over 1 eV, and the worst by 3.9 eV. Sorted afterwards, those with a face that is said to be made neutral by a partly filled plane, or with a warning of a field, did no better than predicting no change, and those with a gap of over 6 eV were about 1.2 eV off. The work and the dipole are unchecked. About a fifth of the library was added after this comparison: most of its magnets, ordered alloys and semimetals, every crystal of over 24 atoms, and those with Pr, Nd or a noble gas.", "properties": {"valence offset": {"bar": "missed, with a mean error in a change of 0.92 eV, against a bar of 0.35 and 1.76 for predicting no change", "least_change_taken_as_resolved": "0.95 eV"}, "conduction offset": {"bar": "missed, with a mean error in a change of 0.70 eV, against a bar of 0.35 and 1.42 for predicting no change", "least_change_taken_as_resolved": "0.95 eV"}}}, "warnings": ["Nothing tests how far the two crystals would react in time, or whether this interface could be grown. Other faces, endings or oxygen contents can give very different values."], "caution": "Some of these results are doubtful; see the notes after them.", "substrate": {"formula": "La2O2Se", "space_group": "P-3m1", "lattice_lengths_A": [4.074, 4.074, 7.153], "face": "(01-11)", "cells_in_the_ending": 1, "outer_planes_before_relaxing": "O, La₂Se at 0.9 Å, O at 1.8 Å", "on_the_relaxed_bare_face": "each element's outermost atom lies at a depth of 0.0 Å for O, 0.5 Å for Se and 0.5 Å for La", "hse06_gap_eV": 3.26, "r2scan_rvv10_gap_without_spin_orbit_coupling_eV": 2.71, "spin_orbit_coupling_included": true, "bare_ionisation_energy_eV": 5.08, "bare_electron_affinity_eV": 1.82}, "film": {"formula": "AuBr", "space_group": "P4_2/ncm", "lattice_lengths_A": [4.184, 4.184, 12.564], "face": "(001)", "cells_in_the_ending": 1, "outer_planes_before_relaxing": "Br, Au₂ at 2.0 Å", "on_the_relaxed_bare_face": "each element's outermost atom lies at a depth of 0.0 Å for Br and 2.1 Å for Au", "note": "The lattice lengths are the unstrained crystal's, and the bare levels the strained film's.", "hse06_gap_eV": 2.5, "r2scan_rvv10_gap_without_spin_orbit_coupling_eV": 1.82, "spin_orbit_coupling_included": true, "bare_ionisation_energy_eV": 5.87, "bare_electron_affinity_eV": 3.37}, "fit": "4 cells of AuBr(001) on 2 of La₂O₂Se(01-11), with [100] along [2-1-10], in 65.0 Å² and 108 atoms; the film is strained by −2.6% and −4.7% in the plane and +4.0% along its normal", "values": {"valence_offset_eV": -0.85, "conduction_offset_eV": -1.6, "work_of_separation_J_per_m2": 0.31, "shortest_distance_across_A": 3.16, "interface_dipole_eV": -0.05, "alignment": "staggered (type II), with the lower conduction edge in AuBr and the higher valence edge in La₂O₂Se"}, "standard_errors": {}, "definitions": {"valence_offset_eV": "The film's valence edge less the substrate's.", "conduction_offset_eV": "The film's conduction edge less the substrate's.", "work_of_separation_J_per_m2": "The energy to part the interface into two relaxed slabs, with the film still strained.", "shortest_distance_across_A": "The shortest distance between an atom of the substrate and one of the film.", "interface_dipole_eV": "How far joining raises the film's levels against the substrate's, from where a common vacuum level puts them."}, "search": ["the learned potential PET-MAD, with D3's dispersion, relaxed 32 placings, and has a work of separation of 0.46 J/m² for this one", "La₂O₂Se ends, before relaxing and in one cell of its face, in O, La₂Se at 0.9 Å, O at 1.8 Å", "AuBr ends, before relaxing and in one cell of its face, in Br, Au₂ at 2.0 Å"], "other_endings": [], "bonding": "shortest distance across 3.16 Å (Br–O, the film's atom first); contacts within 1.17 times their covalent radii and 0.7 Å of both atoms' shortest: Br–La 6.2 per nm² at 3.37–3.81 Å", "structure": {"cell_A": [[4.074, 0.0, 0.0], [0.0, 15.951, 0.0], [0.0, 0.0, 50.4]], "symbols": "O La Se La O O La Se La O O La Se La O O La Se La O O La Se La O O La Se La O O La Se La O O La Se La O O La Se La O O La Se La O O La Se La O O La Se La O Br Au Au Br Br Au Au Br Br Au Au Br Br Au Au Br Br Au Au Br Br Au Au Br Br Au Au Br Br Au Au Br Br Au Au Br Br Au Au Br Br Au Au Br Br Au Au Br", "substrate_atoms": 60, "positions_from_the_learned_potential_A": [[4.07, 3.3, 6.85], [2.03, 2.24, 7.37], [2.03, 7.75, 7.33], [4.07, 5.4, 7.76], [2.04, 4.38, 8.53], [2.04, 1.72, 9.72], [4.07, 0.64, 10.47], [4.07, 6.25, 10.66], [2.04, 3.86, 10.83], [0.0, 2.79, 11.55], [4.07, 0.16, 12.88], [0.0, 7.05, 13.66], [2.04, 4.68, 13.8], [4.07, 2.31, 13.94], [2.04, 1.23, 14.72], [4.07, 6.58, 16.04], [2.04, 5.49, 16.82], [0.0, 3.12, 16.96], [2.04, 0.75, 17.11], [2.04, 7.64, 17.88], [2.04, 5.04, 19.18], [4.07, 3.96, 19.96], [2.04, 1.59, 20.09], [2.04, 7.19, 20.31], [0.0, 6.11, 21.02], [4.07, 3.44, 22.25], [2.03, 2.45, 23.07], [0.01, 0.08, 23.27], [0.0, 5.62, 23.41], [2.03, 4.59, 23.84], [2.03, 11.28, 6.85], [4.07, 10.21, 7.37], [4.07, 15.73, 7.33], [2.03, 13.38, 7.76], [4.07, 12.36, 8.53], [4.07, 9.69, 9.72], [2.03, 8.61, 10.47], [2.03, 14.23, 10.66], [4.07, 11.84, 10.83], [2.04, 10.76, 11.55], [2.04, 8.14, 12.88], [2.04, 15.03, 13.66], [0.0, 12.66, 13.8], [2.04, 10.29, 13.94], [0.0, 9.2, 14.72], [2.04, 14.55, 16.04], [0.0, 13.47, 16.82], [2.04, 11.1, 16.96], [4.07, 8.73, 17.11], [0.0, 15.62, 17.88], [0.0, 13.02, 19.18], [2.04, 11.94, 19.94], [4.07, 9.56, 20.08], [0.0, 15.17, 20.3], [2.04, 14.08, 21.02], [2.04, 11.42, 22.22], [4.07, 10.41, 23.02], [2.03, 8.07, 23.33], [2.03, 13.6, 23.39], [0.0, 12.57, 23.79], [1.91, 8.62, 43.55], [2.93, 9.62, 41.49], [0.89, 7.62, 41.49], [3.94, 10.62, 39.44], [1.91, 8.62, 37.05], [0.89, 9.62, 35.0], [2.93, 7.63, 34.99], [3.95, 10.61, 32.95], [1.92, 8.6, 30.64], [2.91, 9.61, 28.59], [0.88, 7.62, 28.6], [3.86, 10.62, 26.48], [1.91, 4.64, 43.55], [2.93, 5.63, 41.49], [0.89, 3.64, 41.49], [3.94, 6.63, 39.44], [1.91, 4.63, 37.05], [0.89, 5.63, 35.0], [2.93, 3.64, 34.99], [3.95, 6.62, 32.95], [1.85, 4.55, 30.45], [2.9, 5.61, 28.46], [0.88, 3.63, 28.31], [3.85, 6.79, 26.48], [1.91, 0.65, 43.55], [2.93, 1.64, 41.49], [0.89, 15.6, 41.49], [3.94, 2.64, 39.44], [1.91, 0.65, 37.05], [0.89, 1.65, 35.0], [2.93, 15.6, 34.99], [3.95, 2.63, 32.95], [1.99, 0.73, 30.48], [2.94, 1.66, 28.34], [0.9, 15.62, 28.52], [4.01, 2.61, 26.18], [1.91, 12.61, 43.55], [2.93, 13.6, 41.49], [0.89, 11.61, 41.49], [3.94, 14.61, 39.44], [1.91, 12.61, 37.05], [0.89, 13.61, 35.0], [2.93, 11.62, 34.99], [3.95, 14.6, 32.95], [1.89, 12.61, 30.6], [2.93, 13.6, 28.58], [0.88, 11.61, 28.55], [3.9, 14.59, 26.48]], "relaxed_positions_A": [[4.07, 3.3, 6.85], [2.03, 2.24, 7.37], [2.03, 7.75, 7.33], [4.07, 5.4, 7.76], [2.04, 4.38, 8.53], [2.04, 1.72, 9.72], [4.07, 0.64, 10.47], [4.07, 6.25, 10.66], [2.04, 3.86, 10.83], [0.0, 2.79, 11.55], [4.07, 0.16, 12.88], [0.0, 7.05, 13.66], [2.04, 4.68, 13.8], [4.07, 2.31, 13.94], [2.04, 1.23, 14.72], [4.07, 6.58, 16.04], [2.04, 5.49, 16.82], [0.0, 3.12, 16.96], [2.04, 0.75, 17.11], [2.04, 7.64, 17.88], [2.04, 5.02, 19.21], [4.07, 3.92, 19.96], [2.04, 1.55, 20.12], [2.04, 7.15, 20.31], [0.0, 6.07, 21.06], [4.07, 3.37, 22.28], [2.04, 2.37, 23.07], [0.01, 0.01, 23.4], [0.0, 5.53, 23.42], [2.03, 4.49, 23.92], [2.03, 11.28, 6.85], [4.07, 10.21, 7.37], [4.07, 15.73, 7.33], [2.03, 13.38, 7.76], [4.07, 12.36, 8.53], [4.07, 9.69, 9.72], [2.03, 8.61, 10.47], [2.03, 14.23, 10.66], [4.07, 11.84, 10.83], [2.04, 10.76, 11.55], [2.04, 8.14, 12.88], [2.04, 15.03, 13.66], [0.0, 12.66, 13.8], [2.04, 10.29, 13.94], [0.0, 9.2, 14.72], [2.04, 14.55, 16.04], [0.0, 13.47, 16.82], [2.04, 11.1, 16.96], [4.07, 8.73, 17.11], [0.0, 15.62, 17.88], [0.0, 12.99, 19.2], [2.04, 11.9, 19.95], [4.08, 9.52, 20.11], [0.0, 15.13, 20.31], [2.04, 14.05, 21.06], [2.04, 11.35, 22.26], [4.08, 10.32, 23.03], [2.03, 7.99, 23.44], [2.04, 13.5, 23.41], [0.01, 12.46, 23.89], [1.93, 8.64, 43.63], [2.94, 9.63, 41.57], [0.91, 7.64, 41.57], [3.96, 10.64, 39.52], [1.92, 8.64, 37.12], [0.91, 9.64, 35.08], [2.94, 7.65, 35.07], [3.96, 10.63, 33.02], [1.93, 8.61, 30.64], [2.9, 9.65, 28.6], [0.87, 7.65, 28.59], [3.78, 10.74, 26.53], [1.93, 4.65, 43.63], [2.94, 5.65, 41.57], [0.91, 3.65, 41.57], [3.96, 6.65, 39.52], [1.92, 4.65, 37.12], [0.91, 5.65, 35.08], [2.94, 3.66, 35.07], [3.96, 6.64, 33.02], [1.88, 4.6, 30.51], [2.91, 5.66, 28.49], [0.89, 3.67, 28.4], [3.78, 6.87, 26.5], [1.93, 0.67, 43.63], [2.94, 1.66, 41.57], [0.91, 15.62, 41.57], [3.96, 2.66, 39.52], [1.92, 0.66, 37.12], [0.91, 1.66, 35.08], [2.94, 15.62, 35.07], [3.96, 2.65, 33.02], [1.99, 0.76, 30.53], [2.95, 1.69, 28.4], [0.89, 15.64, 28.57], [4.02, 2.65, 26.31], [1.93, 12.63, 43.63], [2.94, 13.62, 41.57], [0.91, 11.63, 41.57], [3.96, 14.63, 39.52], [1.92, 12.63, 37.12], [0.91, 13.63, 35.08], [2.94, 11.63, 35.07], [3.96, 14.62, 33.02], [1.91, 12.62, 30.64], [2.94, 13.66, 28.6], [0.87, 11.65, 28.59], [3.9, 14.67, 26.51]], "largest_force_eV_per_A": 0.071}, "notes_on_the_results": {"warnings": ["The calculated cell of AuBr differs in shape from its measured one by over 5%, so the fit and the strains may not be the real crystal's."]}, "run_times": ["structure search with the learned potential PET-MAD and D3 (108 atoms): 119 s on 16 vCPUs (AMD EPYC).", "r²SCAN+rVV10 potentials and edges of a bulk crystal in our DFT code, 2 runs (5 to 8 atoms): 5 s each on 16 vCPUs (AMD EPYC).", "HSE06 band edges of a bulk crystal in our DFT code, 2 runs (5 to 8 atoms): 7 to 9 s each on 16 vCPUs (AMD EPYC).", "r²SCAN+rVV10 relaxation of a slab in our DFT code, 3 runs (48 to 108 atoms): 21 to 993 s each on 16 vCPUs (AMD EPYC, Intel Xeon).", "r²SCAN+rVV10 single point of a slab in our DFT code, 3 runs (48 to 108 atoms): 41 to 306 s each on 16 vCPUs (Intel Xeon)."]}